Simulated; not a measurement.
{"formula": "La3BiPN", "space_group": "P2_1/m", "property": "Bader charges", "method": {"name": "r²SCAN+rVV10, with Bader's analysis of the density", "program": "our DFT code", "known_error": "In our tests on over 100 crystals, our DFT code's and VASP's mean charges of an element differed by 0.01 e in the median, and by about 0.3 e at most, in perchlorates, where our DFT code's match a calculation with all the electrons."}, "notes": ["Sites are numbered by element in the order of the structure's list, and are given only where an element's atoms differ by 0.05 e or more.", "A Bader charge is not an oxidation state: in a salt it's usually smaller, and in an alloy it also counts how the atoms share the space.", "Our own script averages the atoms' charges, and gives any maximum of the density on a bond between two like atoms of a non-metal or metalloid to those atoms.", "Electrons between the atoms, as in an electride, count as an atom's unless the density has a maximum there.", "The values leave out spin–orbit coupling."], "caution": "The crystal's structure or ground state is in some doubt; see the notes after the results.", "structure": {"cell": {"a": 9.009, "b": 4.375, "c": 9.627, "beta": 104.38}, "sites": [["La", "2e", 0.059, 0.25, 0.3364], ["La", "2e", 0.3349, 0.25, 0.9742], ["La", "2e", 0.6038, 0.25, 0.3409], ["Bi", "2e", 0.6978, 0.25, 0.7343], ["P", "2e", 0.159, 0.25, 0.6423], ["N", "2e", 0.5893, 0.25, 0.1055]], "relaxed_in": "r²SCAN+rVV10", "starting_structure": "a calculated one from the Alexandria database"}, "values": {"mean_charges_e": {"La": 1.68, "Bi": -1.64, "P": -1.73, "N": -1.67}, "charges_of_unlike_sites_e": {"La1": 1.61, "La2": 1.77, "La3": 1.65}, "mean_basin_volumes_Å3": {"La": 25.5, "Bi": 56.2, "P": 34.0, "N": 17.1}}, "ground_state": {"method": "r²SCAN+rVV10", "program": "our DFT code", "energy_above_hull_meV_per_atom": 110, "magnetic_order": "none"}, "notes_on_the_results": {"notes": ["The remaining notes are on the crystal's structure and ground state.", "The ground state's bands, in r²SCAN+rVV10, touch or overlap only slightly, and that functional can close a real gap."]}, "run_times": {"this_property": ["Our DFT code, r²SCAN+rVV10 single point with Bader charges (12 atoms, 240 k-points): 19 s on 16 vCPUs (AMD EPYC)."]}}